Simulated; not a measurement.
{"formula": "RhPdCu", "space_group": "Pmmn", "property": "relaxed structure and formation energy", "method": {"name": "r²SCAN", "program": "dft", "known_error": "On alloys and other crystals with few anions or none in our tests, it missed measured formation enthalpies by 0.05 eV per atom and volumes by 1.5% on average. Its competing phases and elements may have used any of our builds. Put on one zero, their energies agreed within 0.13 meV per atom in nine of ten, but about one magnetic run in fifty ended in another state."}, "notes": ["A learned potential took the relaxation's first steps, and DFT finished it. No distortion of lower symmetry was looked for, except any that an order of spins or orbitals brings, so the crystal may be unstable against one.", "The hull is built from a list of measured and predicted phases of these elements, in the same method. Most of those were relaxed by a learned potential and then loosely by DFT, which in a few left the potential's cell as it was.", "In our tests the cohesive energies of 22 transition metals missed by 0.4 eV per atom on average, and a compound carries its elements' errors in proportion.", "The states at the Fermi level are averaged over about 0.1 eV.", "The formation energy is relative to fcc Rh, fcc Pd (ferromagnetic in r²SCAN, unlike the real metal; the moments lower that metal by about 10 meV per Pd atom) and fcc Cu.", "Our list of phases has no other structure of this formula, so none was compared."], "values": {"formation_energy_eV_per_atom": 0.005, "energy_above_hull_meV_per_atom": 87, "cohesive_energy_eV_per_atom": 4.47, "band_gap_eV": 0.0, "states_at_fermi_level_per_eV_per_atom": 0.9, "unenhanced_sommerfeld_coefficient_mJ_per_K2_per_mol_of_atoms": 2.13, "density_g_per_cm3": 11.21, "volume_Å3_per_atom": 13.47, "magnetic_order": "none", "dimensions_of_bonding": 3, "is_polar": false, "nearest_neighbours_Å": {"Pd–Cu": 2.54, "Rh–Rh": 2.64}, "neighbours": {"Rh": "6 Rh (4 at 2.64 and 2 at 2.70 Å), 1 Cu at 2.72 Å and 5 Pd (4 at 2.73 and 1 at 2.74 Å) [cuboctahedron]", "Pd": "5 Cu (1 at 2.54 and 4 at 2.63 Å), 2 Pd at 2.70 Å and 5 Rh (4 at 2.73 and 1 at 2.74 Å) [cuboctahedron]", "Cu": "5 Pd (1 at 2.54 and 4 at 2.63 Å), 6 Cu (4 at 2.64 and 2 at 2.70 Å) and 1 Rh at 2.72 Å [cuboctahedron]"}, "lowest_mixture_of_other_formulas": [{"formula": "PdCu", "space_group": "Pm-3m", "share_of_atoms": 0.667, "formation_energy_eV_per_atom": -0.124, "structure_is_from": "the Materials Project"}, {"formula": "Rh", "share_of_atoms": 0.333}], "energy_above_that_mixture_meV_per_atom": 87}, "structure": {"origin_choice": 2, "cell": {"a": 2.704, "b": 3.736, "c": 8}, "sites": [["Rh", "2a", 0.25, 0.25, 0.0801], ["Pd", "2a", 0.25, 0.25, 0.7374], ["Cu", "2a", 0.25, 0.25, 0.4197]], "relaxed_in": "r²SCAN", "before_relaxation": {"source": "a calculated one from the Alexandria database", "space_group": "Pmmn", "origin_choice": 2, "cell": {"a": 2.74, "b": 3.79, "c": 8.087}, "sites": [["Rh", "2a", 0.25, 0.25, 0.08], ["Pd", "2a", 0.25, 0.25, 0.7382], ["Cu", "2a", 0.25, 0.25, 0.4192]]}}, "notes_on_the_results": {"notes": ["No lower state came from starting with parallel or opposed spins."]}, "run_times": {"relaxation_and_ground_state": ["The learned potential PET-MAD, first guess at the structure, which DFT may not use (6 atoms): 13 s on 4 vCPUs (AMD EPYC).", "r²SCAN single point, 16 runs: from 10 s (6 atoms, 440 k-points, light settings) to 60 s (12 atoms, 220 k-points, spin-polarised, light settings) on 4 vCPUs (Intel Xeon), summing to 6.4 min.", "r²SCAN single point, 4 runs (12 atoms, spin-polarised, light settings): from 15 s (189 k-points) to 20 s (210 k-points) on 16 vCPUs (Intel Xeon), summing to 68 s.", "r²SCAN relaxation (6 atoms, 480 k-points, 4 steps): 18 s on 4 vCPUs (Intel Xeon).", "r²SCAN single point with band energies (6 atoms, 528 k-points, bands at 434 k-points): 8 s on 16 vCPUs (AMD EPYC).", "Together these used 48 vCPU-minutes."]}}